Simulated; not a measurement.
{"formula": "BaSrCuO3", "space_group": "C2/m", "property": "surface energy and band edges", "of": {"face": "(1 1 -2)", "termination": "O, with Ba2Sr2Cu2O4 at 1.25 Å beneath it as cut"}, "method": {"name": "r²SCAN on a slab, with HSE06 for the band edges that are marked so", "program": "dft"}, "notes": ["The cut breaks 11.5 Ba–O (2.69 to 2.81 Å), 5.7 Sr–O (2.64 to 2.65 Å) and 2.9 Cu–O (2.00 Å) bonds per nm², for the two new faces together.", "The slab is bare and stoichiometric. A learned potential (PET-OMat) chose its cut and starting positions, from which r²SCAN relaxed it, with its middle held.", "The remaining notes are on the crystal's structure and ground state.", "r²SCAN can choose the wrong magnetic order, or give one to a crystal that really has none."], "caution": "Some of these results are doubtful; see the notes after them.", "structure": {"cell": {"a": 13.33, "b": 4, "c": 7.347, "beta": 105.8}, "sites": [["Ba", "4i", 0.1452, 0, 0.0751], ["Sr", "4i", 0.1469, 0, 0.5707], ["Cu", "4i", 0.4992, 0, 0.7312], ["O", "4i", 0.0003, 0, 0.2686], ["O", "4i", 0.3474, 0, 0.6608], ["O", "4i", 0.3502, 0, 0.1903]], "relaxed_in": "r²SCAN", "starting_structure": "a calculated one from the Alexandria database", "slab": {"atoms": 72, "thickness_A": 16.2, "surface_cell": {"a": 6.96, "b": 10.38, "gamma": 105.3}}}, "values": {"surface_energy_J_per_m2": null, "ionisation_energy_eV": null, "electron_affinity_eV": null}, "ground_state": {"method": "r²SCAN", "program": "dft", "energy_above_hull_meV_per_atom": 7, "magnetic_order": "antiferromagnetic"}, "notes_on_the_results": {"notes": ["The slab, or the cell that it's set against, may not have kept the crystal's state of spins and orbitals, since the slab has under a quarter of that cell's gap. So its figures are unreliable, and none is given as a value.", "The remaining notes are on the crystal's structure and ground state.", "Without a U, the gap in r²SCAN of a compound with moments on an open d shell can be several times too narrow."], "on_the_method": {"known_error": "None applies, since it gives no value."}}, "run_times": {"this_property": ["The learned potential PET-OMat, first guess at the structure, which DFT may not use (24 atoms): 9 s on 4 vCPUs (Intel Xeon).", "The learned potential PET-OMat, screening and relaxations of candidate slabs, 4 runs: from 61 s (at most 96 atoms, 1 face) to 7.8 min (at most 96 atoms, 13 faces) on 16 vCPUs (AMD EPYC), summing to 13 min.", "r²SCAN relaxation in a fixed cell, 11 runs (spin-polarised, cell with vacuum): from 31 s (48 atoms, 6 k-points, 4 steps) to 6.4 min (72 atoms, 12 k-points, 9 steps) on 16 vCPUs (AMD EPYC), summing to 26 min.", "r²SCAN single point, 16 runs: from 12 s (24 atoms, 36 k-points, spin-polarised) to 3.8 min (72 atoms, 15 k-points, spin-polarised, cell with vacuum) on 16 vCPUs (AMD EPYC), summing to 16 min.", "r²SCAN single point with band energies, 5 runs (spin-polarised): from 9 s (24 atoms, 18 k-points, bands at 1 k-point) to 4.6 min (72 atoms, 15 k-points, bands at 17 k-points, cell with vacuum) on 16 vCPUs (AMD EPYC), summing to 12 min.", "HSE06 single point with band energies (24 atoms, 18 k-points, bands at 6 k-points, spin-polarised): 47 s on 16 vCPUs (AMD EPYC).", "HSE06 single point, 4 runs (48 atoms, cell with vacuum): from 2.0 min (4 k-points, spin-polarised) to 6.3 min (6 k-points, spin-polarised) on 16 vCPUs (AMD EPYC), summing to 14 min.", "Together these used 22 vCPU-hours.", "These runs were for 4 cuts of its faces together."]}}